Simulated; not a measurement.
{"material": "amorphous Si₀.₈B₀.₂O₀.₇₆N₀.₇₆ on GaN", "family": "amorphous insulators on GaN and silicon carbide", "design": {"channel": "GaN", "host": "Si", "guest": "B", "share": 0.2, "nitrogen": 0.5}, "what": "one periodic stack of amorphous Si₀.₈B₀.₂O₀.₇₆N₀.₇₆ and GaN(0001), with two interfaces", "formula": "Ga120B11H18N165O46Si44", "method": "Quenched from the melt with the learned potential PET-MAD, and partly relaxed in r²SCAN with the channel's inner planes held. The barriers use this stack's line-up, HSE06 edges for the channel, and dielectric-dependent PBE0 edges for the vibrating glass. The channel is two mirrored halves, whose backs are capped with hydrogen and face each other across a gap.", "check_against_measurements": {"summary": "Barriers for holes were compared with 18 photoemission values from three groups, mostly of simple oxides on GaN. A change of insulator within one group's values was 0.63 eV off, against 1.03 eV for predicting no change, but among the metal oxides alone it was hardly better than predicting no change. Barriers for electrons failed the same check (1.6 eV off, no better than no change), and oxynitrides, the interface's own dipole and the other properties are unchecked.", "properties": {"barrier for holes": {"bar": "missed, with an error in a change of 0.63 eV, where 0.5 was allowed and predicting no change gives 1.03", "least_change_taken_as_resolved": "0.65 eV"}}, "failed": {"barrier for electrons": "an error in a change of 1.63 eV, against a bar of 0.50 and 1.60 for predicting no change"}}, "known_limit": "Against 12 measured cases on GaN and SiC, ten of this method's conduction edges were within about 0.8 eV, as often high as low. MgO's was about 3 eV too low, and that of an oxide of Al and Ti 1.5 eV too high. So a change in the barrier for electrons between insulators was no better than predicting none.", "caveats": ["By our own rule, a cell is partly crystallised if its cations' strongest Bragg peak is over half a perfect crystal's. Glassy ones have 0.15 to 0.4 of it, and some lie between.", "The hybrid's gaps of these glasses can miss those of real films by about 2 eV either way. Silica's is 9.9 eV against a measured 8.9 (Afanas'ev and Stesmans, 2000), and MgO's barriers on GaN are 2.3 eV for holes and 0.1 for electrons, against a measured 1.2 and 2.8 (Supardan and colleagues, 2019)."], "against_photoemission": "This very pair wasn't compared. In the check's SiO₂ on GaN, the barrier for holes is within 0.1 eV of the median of 2 series of measurements (whose values span 1.2 eV). In the check's Si₃N₄ on GaN, the barrier for holes is 0.53 eV above one group's measured value. Nitrogen moves the valence edge, and this design may miss by another amount.", "quench_ps": 13.8, "partly_crystallised": false, "strongest_bragg_peak_of_the_cations": 0.16, "barriers_ev": {"electrons": 4.109, "holes": -0.563}, "r2scan_gap_at_one_k_point_ev": 0.078, "largest_force_left_ev_angstrom": 0.106, "structure_from_learned_potential": {"lattice_angstrom": [[9.567, 5.524, 0.0], [-9.567, 5.524, 0.0], [0.0, 0.0, 47.887]], "sites_fractional": [["Ga", 0.9913, 0.4996, 0.5854], ["Ga", 0.1606, 0.835, 0.5832], ["Ga", 0.9999, 0.0026, 0.584], ["Ga", 0.1638, 0.3368, 0.5845], ["Ga", 0.3258, 0.6723, 0.589], ["Ga", 0.3389, 0.1828, 0.5873], ["Ga", 0.486, 0.4785, 0.5879], ["Ga", 0.6644, 0.8306, 0.585], ["Ga", 0.5063, 0.0015, 0.5878], ["Ga", 0.6661, 0.3298, 0.5803], ["Ga", 0.8269, 0.6685, 0.5842], ["Ga", 0.8371, 0.1677, 0.5854], ["N", 0.1607, 0.6662, 0.5728], ["N", 0.3354, 0.0067, 0.5762], ["N", 0.168, 0.1731, 0.5728], ["N", 0.3313, 0.5046, 0.5755], ["N", 0.4936, 0.8312, 0.5737], ["N", 0.504, 0.3325, 0.5691], ["N", 0.6516, 0.6559, 0.5737], ["N", 0.833, 0.9997, 0.5714], ["N", 0.6692, 0.1641, 0.5714], ["N", 0.8294, 0.5028, 0.5713], ["N", 0.996, 0.8339, 0.5706], ["N", 0.0003, 0.3366, 0.5721], ["Ga", 0.1663, 0.6661, 0.5317], ["Ga", 0.3349, 0.0022, 0.5326], ["Ga", 0.1671, 0.1674, 0.5315], ["Ga", 0.334, 0.5017, 0.5325], ["Ga", 0.4987, 0.8329, 0.5323], ["Ga", 0.5001, 0.3337, 0.5298], ["Ga", 0.664, 0.6646, 0.5321], ["Ga", 0.8334, 0.0, 0.5312], ["Ga", 0.667, 0.1652, 0.5309], ["Ga", 0.8335, 0.5011, 0.5307], ["Ga", 0.9992, 0.8333, 0.5305], ["Ga", 0.9997, 0.3333, 0.5312], ["N", 0.0, 0.5, 0.5183], ["N", 0.1667, 0.8333, 0.5183], ["N", 0.0, 0.0, 0.5183], ["N", 0.1667, 0.3333, 0.5183], ["N", 0.3333, 0.6667, 0.5183], ["N", 0.3333, 0.1667, 0.5183], ["N", 0.5, 0.5, 0.5183], ["N", 0.6667, 0.8333, 0.5183], ["N", 0.5, 0.0, 0.5183], ["N", 0.6667, 0.3333, 0.5183], ["N", 0.8333, 0.6667, 0.5183], ["N", 0.8333, 0.1667, 0.5183], ["Ga", 0.0, 0.5, 0.4774], ["Ga", 0.1667, 0.8333, 0.4774], ["Ga", 0.0, 0.0, 0.4774], ["Ga", 0.1667, 0.3333, 0.4774], ["Ga", 0.3333, 0.6667, 0.4774], ["Ga", 0.3333, 0.1667, 0.4774], ["Ga", 0.5, 0.5, 0.4774], ["Ga", 0.6667, 0.8333, 0.4774], ["Ga", 0.5, 0.0, 0.4774], ["Ga", 0.6667, 0.3333, 0.4774], ["Ga", 0.8333, 0.6667, 0.4774], ["Ga", 0.8333, 0.1667, 0.4774], ["N", 0.1667, 0.6667, 0.4641], ["N", 0.3333, 1.0, 0.4641], ["N", 0.1667, 0.1667, 0.4641], ["N", 0.3333, 0.5, 0.4641], ["N", 0.5, 0.8333, 0.4641], ["N", 0.5, 0.3333, 0.4641], ["N", 0.6667, 0.6667, 0.4641], ["N", 0.8333, 1.0, 0.4641], ["N", 0.6667, 0.1667, 0.4641], ["N", 0.8333, 0.5, 0.4641], ["N", 0.0, 0.8333, 0.4641], ["N", 1.0, 0.3333, 0.4641], ["Ga", 0.1667, 0.6667, 0.4232], ["Ga", 0.3333, 1.0, 0.4232], ["Ga", 0.1667, 0.1667, 0.4232], ["Ga", 0.3333, 0.5, 0.4232], ["Ga", 0.5, 0.8333, 0.4232], ["Ga", 0.5, 0.3333, 0.4232], ["Ga", 0.6667, 0.6667, 0.4232], ["Ga", 0.8333, 1.0, 0.4232], ["Ga", 0.6667, 0.1667, 0.4232], ["Ga", 0.8333, 0.5, 0.4232], ["Ga", 0.0, 0.8333, 0.4232], ["Ga", 1.0, 0.3333, 0.4232], ["N", 0.0, 0.5, 0.4098], ["N", 0.1667, 0.8333, 0.4098], ["N", 0.0, 0.0, 0.4098], ["N", 0.1667, 0.3333, 0.4098], ["N", 0.3333, 0.6667, 0.4098], ["N", 0.3333, 0.1667, 0.4098], ["N", 0.5, 0.5, 0.4098], ["N", 0.6667, 0.8333, 0.4098], ["N", 0.5, 0.0, 0.4098], ["N", 0.6667, 0.3333, 0.4098], ["N", 0.8333, 0.6667, 0.4098], ["N", 0.8333, 0.1667, 0.4098], ["Ga", 0.0, 0.5, 0.369], ["Ga", 0.1667, 0.8333, 0.369], ["Ga", 0.0, 0.0, 0.369], ["Ga", 0.1667, 0.3333, 0.369], ["Ga", 0.3333, 0.6667, 0.369], ["Ga", 0.3333, 0.1667, 0.369], ["Ga", 0.5, 0.5, 0.369], ["Ga", 0.6667, 0.8333, 0.369], ["Ga", 0.5, 0.0, 0.369], ["Ga", 0.6667, 0.3333, 0.369], ["Ga", 0.8333, 0.6667, 0.369], ["Ga", 0.8333, 0.1667, 0.369], ["N", 0.1667, 0.6667, 0.3556], ["N", 0.3333, 1.0, 0.3556], ["N", 0.1667, 0.1667, 0.3556], ["N", 0.3333, 0.5, 0.3556], ["N", 0.5, 0.8333, 0.3556], ["N", 0.5, 0.3333, 0.3556], ["N", 0.6667, 0.6667, 0.3556], ["N", 0.8333, 1.0, 0.3556], ["N", 0.6667, 0.1667, 0.3556], ["N", 0.8333, 0.5, 0.3556], ["N", 0.0, 0.8333, 0.3556], ["N", 1.0, 0.3333, 0.3556], ["H", 0.3333, 1.0, 0.3343], ["H", 0.1667, 0.1667, 0.3343], ["H", 0.3333, 0.5, 0.3343], ["H", 0.5, 0.8333, 0.3343], ["H", 0.6667, 0.6667, 0.3343], ["H", 0.6667, 0.1667, 0.3343], ["H", 0.8333, 0.5, 0.3343], ["H", 0.0, 0.8333, 0.3343], ["H", 1.0, 0.3333, 0.3343], ["Ga", 0.0145, 0.5114, 0.9975], ["Ga", 0.1773, 0.8375, 0.0008], ["Ga", 0.0077, 0.0072, 0.9957], ["Ga", 0.17, 0.3389, 0.9986], ["Ga", 0.3391, 0.6714, 0.0009], ["Ga", 0.3348, 0.1686, 0.0007], ["Ga", 0.5035, 0.5025, 0.0069], ["Ga", 0.6729, 0.8399, 0.0069], ["Ga", 0.5011, 0.0066, 0.0003], ["Ga", 0.6774, 0.3388, 0.9987], ["Ga", 0.843, 0.6726, 1.0], ["Ga", 0.8331, 0.1689, 0.0021], ["N", 0.1741, 0.6705, 0.0152], ["N", 0.3406, 0.0076, 0.015], ["N", 0.1696, 0.1724, 0.0133], ["N", 0.3369, 0.5026, 0.0136], ["N", 0.5062, 0.8417, 0.0128], ["N", 0.5076, 0.3372, 0.0123], ["N", 0.6715, 0.6707, 0.0136], ["N", 0.8418, 0.0028, 0.0137], ["N", 0.6664, 0.1692, 0.0142], ["N", 0.8425, 0.5057, 0.0121], ["N", 0.0081, 0.8419, 0.0117], ["N", 0.0037, 0.3394, 0.0126], ["Ga", 0.1662, 0.6666, 0.0548], ["Ga", 0.3339, 0.0005, 0.055], ["Ga", 0.1663, 0.167, 0.0537], ["Ga", 0.3311, 0.4993, 0.055], ["Ga", 0.4989, 0.8346, 0.055], ["Ga", 0.5008, 0.3312, 0.0547], ["Ga", 0.6688, 0.6671, 0.0559], ["Ga", 0.8375, 0.0025, 0.055], ["Ga", 0.6662, 0.1668, 0.0546], ["Ga", 0.8355, 0.5004, 0.0535], ["Ga", 0.0022, 0.8361, 0.0533], ["Ga", 0.0015, 0.3357, 0.0537], ["N", 0.0, 0.5, 0.0676], ["N", 0.1667, 0.8333, 0.0676], ["N", 0.0, 0.0, 0.0676], ["N", 0.1667, 0.3333, 0.0676], ["N", 0.3333, 0.6667, 0.0676], ["N", 0.3333, 0.1667, 0.0676], ["N", 0.5, 0.5, 0.0676], ["N", 0.6667, 0.8333, 0.0676], ["N", 0.5, 0.0, 0.0676], ["N", 0.6667, 0.3333, 0.0676], ["N", 0.8333, 0.6667, 0.0676], ["N", 0.8333, 0.1667, 0.0676], ["Ga", 0.0, 0.5, 0.1085], ["Ga", 0.1667, 0.8333, 0.1085], ["Ga", 0.0, 0.0, 0.1085], ["Ga", 0.1667, 0.3333, 0.1085], ["Ga", 0.3333, 0.6667, 0.1085], ["Ga", 0.3333, 0.1667, 0.1085], ["Ga", 0.5, 0.5, 0.1085], ["Ga", 0.6667, 0.8333, 0.1085], ["Ga", 0.5, 0.0, 0.1085], ["Ga", 0.6667, 0.3333, 0.1085], ["Ga", 0.8333, 0.6667, 0.1085], ["Ga", 0.8333, 0.1667, 0.1085], ["N", 0.1667, 0.6667, 0.1218], ["N", 0.3333, 1.0, 0.1218], ["N", 0.1667, 0.1667, 0.1218], ["N", 0.3333, 0.5, 0.1218], ["N", 0.5, 0.8333, 0.1218], ["N", 0.5, 0.3333, 0.1218], ["N", 0.6667, 0.6667, 0.1218], ["N", 0.8333, 1.0, 0.1218], ["N", 0.6667, 0.1667, 0.1218], ["N", 0.8333, 0.5, 0.1218], ["N", 0.0, 0.8333, 0.1218], ["N", 1.0, 0.3333, 0.1218], ["Ga", 0.1667, 0.6667, 0.1627], ["Ga", 0.3333, 1.0, 0.1627], ["Ga", 0.1667, 0.1667, 0.1627], ["Ga", 0.3333, 0.5, 0.1627], ["Ga", 0.5, 0.8333, 0.1627], ["Ga", 0.5, 0.3333, 0.1627], ["Ga", 0.6667, 0.6667, 0.1627], ["Ga", 0.8333, 1.0, 0.1627], ["Ga", 0.6667, 0.1667, 0.1627], ["Ga", 0.8333, 0.5, 0.1627], ["Ga", 0.0, 0.8333, 0.1627], ["Ga", 1.0, 0.3333, 0.1627], ["N", 0.0, 0.5, 0.1761], ["N", 0.1667, 0.8333, 0.1761], ["N", 0.0, 0.0, 0.1761], ["N", 0.1667, 0.3333, 0.1761], ["N", 0.3333, 0.6667, 0.1761], ["N", 0.3333, 0.1667, 0.1761], ["N", 0.5, 0.5, 0.1761], ["N", 0.6667, 0.8333, 0.1761], ["N", 0.5, 0.0, 0.1761], ["N", 0.6667, 0.3333, 0.1761], ["N", 0.8333, 0.6667, 0.1761], ["N", 0.8333, 0.1667, 0.1761], ["Ga", 0.0, 0.5, 0.2169], ["Ga", 0.1667, 0.8333, 0.2169], ["Ga", 0.0, 0.0, 0.2169], ["Ga", 0.1667, 0.3333, 0.2169], ["Ga", 0.3333, 0.6667, 0.2169], ["Ga", 0.3333, 0.1667, 0.2169], ["Ga", 0.5, 0.5, 0.2169], ["Ga", 0.6667, 0.8333, 0.2169], ["Ga", 0.5, 0.0, 0.2169], ["Ga", 0.6667, 0.3333, 0.2169], ["Ga", 0.8333, 0.6667, 0.2169], ["Ga", 0.8333, 0.1667, 0.2169], ["N", 0.1667, 0.6667, 0.2303], ["N", 0.3333, 1.0, 0.2303], ["N", 0.1667, 0.1667, 0.2303], ["N", 0.3333, 0.5, 0.2303], ["N", 0.5, 0.8333, 0.2303], ["N", 0.5, 0.3333, 0.2303], ["N", 0.6667, 0.6667, 0.2303], ["N", 0.8333, 1.0, 0.2303], ["N", 0.6667, 0.1667, 0.2303], ["N", 0.8333, 0.5, 0.2303], ["N", 0.0, 0.8333, 0.2303], ["N", 1.0, 0.3333, 0.2303], ["H", 0.3333, 1.0, 0.2516], ["H", 0.1667, 0.1667, 0.2516], ["H", 0.3333, 0.5, 0.2516], ["H", 0.5, 0.8333, 0.2516], ["H", 0.6667, 0.6667, 0.2516], ["H", 0.6667, 0.1667, 0.2516], ["H", 0.8333, 0.5, 0.2516], ["H", 0.0, 0.8333, 0.2516], ["H", 1.0, 0.3333, 0.2516], ["Si", 0.1503, 0.8067, 0.9071], ["N", 0.0897, 0.8319, 0.8761], ["O", 0.0755, 0.5599, 0.9609], ["N", 0.2668, 0.9042, 0.6674], ["Si", 0.0817, 0.474, 0.7513], ["Si", 0.2644, 0.5326, 0.6477], ["O", 0.8462, 0.2443, 0.8673], ["N", 0.3027, 0.4176, 0.8214], ["B", 0.2507, 0.3673, 0.7565], ["O", 0.3943, 0.7334, 0.8641], ["B", 0.8327, 0.5363, 0.8316], ["O", 0.1467, 0.0742, 0.874], ["Si", 0.8359, 0.6598, 0.9309], ["O", 0.1724, 0.3236, 0.868], ["O", 0.3129, 0.1109, 0.6911], ["O", 0.56, 0.7859, 0.8139], ["O", 0.4975, 0.2825, 0.7265], ["O", 0.7814, 0.15, 0.713], ["O", 0.0384, 0.9951, 0.6212], ["N", 0.2557, 0.7335, 0.9143], ["Si", 0.0655, 0.5133, 0.6893], ["Si", 0.6439, 0.6729, 0.891], ["B", 0.1117, 0.1071, 0.7672], ["Si", 0.6869, 0.1807, 0.9484], ["Si", 0.2993, 0.4739, 0.7089], ["O", 0.4194, 0.5525, 0.6467], ["O", 0.7249, 0.9966, 0.669], ["N", 0.0136, 0.0491, 0.9556], ["O", 0.7116, 0.1804, 0.915], ["N", 0.6704, 0.2654, 0.7709], ["N", 0.7017, 0.5899, 0.9109], ["O", 0.8396, 0.6157, 0.8541], ["N", 0.2754, 0.5176, 0.9082], ["N", 0.7667, 0.7216, 0.7176], ["N", 0.9323, 0.453, 0.6233], ["Si", 0.1214, 0.8848, 0.7498], ["O", 0.4259, 0.8227, 0.7767], ["O", 0.8148, 0.6743, 0.963], ["Si", 0.6431, 0.2653, 0.8084], ["O", 0.667, 0.9109, 0.8592], ["Si", 0.6019, 0.7209, 0.7254], ["O", 0.2034, 0.8258, 0.8043], ["N", 0.2766, 0.673, 0.6296], ["N", 0.9938, 0.158, 0.8302], ["N", 0.6756, 0.5135, 0.7531], ["O", 0.1327, 0.3856, 0.6323], ["B", 0.1875, 0.9772, 0.8686], ["N", 0.5647, 0.0261, 0.6269], ["N", 0.0524, 0.8405, 0.7172], ["Si", 0.6468, 0.3425, 0.7435], ["O", 0.1779, 0.0519, 0.7521], ["Si", 0.0406, 0.0396, 0.8181], ["N", 0.3999, 0.3007, 0.8586], ["O", 0.7729, 0.5046, 0.6522], ["N", 0.8083, 0.1433, 0.9632], ["O", 0.8983, 0.9889, 0.7055], ["N", 0.1493, 0.5954, 0.7777], ["Si", 0.251, 0.2422, 0.8801], ["O", 0.9987, 0.7168, 0.924], ["O", 0.0012, 0.7907, 0.7724], ["Si", 0.2019, 0.7545, 0.6458], ["N", 0.0885, 0.6601, 0.6729], ["Si", 0.3604, 0.1572, 0.8353], ["N", 0.9909, 0.2686, 0.9189], ["N", 0.9828, 0.8641, 0.8278], ["O", 0.5121, 0.053, 0.9569], ["Si", 0.712, 0.0112, 0.636], ["N", 0.5878, 0.7093, 0.761], ["Si", 0.371, 0.6801, 0.8977], ["B", 0.7726, 0.9265, 0.8767], ["B", 0.3318, 0.0499, 0.6686], ["O", 0.7182, 0.4101, 0.8275], ["O", 0.2845, 0.3177, 0.7075], ["B", 0.428, 0.2981, 0.6438], ["O", 0.1414, 0.2406, 0.7628], ["N", 0.8554, 0.1684, 0.6257], ["O", 0.0054, 0.0258, 0.7846], ["Si", 0.5382, 0.7617, 0.8476], ["Si", 0.7812, 0.2741, 0.6948], ["N", 0.2196, 0.4579, 0.7393], ["Si", 0.4606, 0.4616, 0.8415], ["Si", 0.1074, 0.8128, 0.6863], ["N", 0.9328, 0.3573, 0.6751], ["N", 0.3842, 0.4158, 0.7687], ["O", 0.2437, 0.8464, 0.7502], ["O", 0.0376, 0.5226, 0.722], ["Si", 0.9196, 0.8552, 0.702], ["O", 0.1169, 0.8043, 0.6234], ["N", 0.2191, 0.5128, 0.6824], ["O", 0.5418, 0.7311, 0.9055], ["Si", 0.5185, 0.543, 0.6712], ["Si", 0.8459, 0.1879, 0.8982], ["Si", 0.2268, 0.6908, 0.9503], ["O", 0.6492, 0.2058, 0.6728], ["N", 0.8405, 0.7069, 0.6225], ["Si", 0.1398, 0.3321, 0.8352], ["B", 0.7636, 0.6211, 0.6455], ["Si", 0.9594, 0.3291, 0.6397], ["O", 0.8304, 0.0341, 0.8949], ["N", 0.8064, 0.816, 0.8775], ["Si", 0.7764, 0.1863, 0.7776], ["N", 0.245, 0.8449, 0.9647], ["O", 0.2118, 0.1237, 0.819], ["B", 0.7452, 0.6219, 0.7361], ["B", 0.8029, 0.4329, 0.6331], ["N", 0.1541, 0.311, 0.959], ["O", 0.4189, 0.1471, 0.6465], ["N", 0.0357, 0.4027, 0.8284], ["N", 0.3977, 0.3224, 0.6173], ["Si", 0.9259, 0.7836, 0.8609], ["N", 0.946, 0.353, 0.7717], ["Si", 0.4002, 0.2738, 0.7009], ["N", 0.7109, 0.0135, 0.7714], ["N", 0.4762, 0.1771, 0.8126], ["O", 0.6768, 0.6477, 0.6617], ["Si", 0.5862, 0.8553, 0.7819], ["N", 0.4753, 0.369, 0.6702], ["N", 0.9465, 0.5906, 0.8114], ["O", 0.6717, 0.3135, 0.6227], ["N", 0.4813, 0.5843, 0.7042], ["O", 0.2632, 0.9723, 0.9176], ["N", 0.2397, 0.2549, 0.9153], ["N", 0.31, 0.1351, 0.9618], ["O", 0.692, 0.872, 0.6218], ["Si", 0.5822, 0.1681, 0.6422], ["Si", 0.5573, 0.5485, 0.7738], ["N", 0.5488, 0.6137, 0.8592], ["Si", 0.9658, 0.1777, 0.9497], ["N", 0.5343, 0.496, 0.8074], ["Si", 0.7591, 0.0032, 0.7016], ["Si", 0.3338, 0.0034, 0.9491], ["Si", 0.0336, 0.7697, 0.8055], ["Si", 0.2639, 0.7724, 0.7786], ["Si", 0.1915, 0.1716, 0.947], ["Si", 0.8884, 0.2345, 0.8352], ["Si", 0.9868, 0.845, 0.6345], ["B", 0.3862, 0.4255, 0.7987], ["O", 0.625, 0.868, 0.7145], ["O", 0.3098, 0.0183, 0.8555], ["O", 0.7535, 0.3683, 0.7169], ["N", 0.9813, 0.8407, 0.6698], ["O", 0.6972, 0.3208, 0.9611], ["N", 0.7583, 0.2023, 0.8132], ["Si", 0.1736, 0.3686, 0.9222], ["O", 0.352, 0.6705, 0.9631], ["Si", 0.0143, 0.4843, 0.8]]}, "structure_after_r2scan": {"lattice_angstrom": [[9.567, 5.524, 0.0], [-9.567, 5.524, 0.0], [0.0, 0.0, 47.887]], "sites_fractional": [["Ga", 0.9894, 0.4965, 0.5861], ["Ga", 0.1584, 0.8319, 0.5839], ["Ga", 0.9987, 0.0002, 0.5844], ["Ga", 0.1618, 0.3346, 0.5861], ["Ga", 0.324, 0.6697, 0.5894], ["Ga", 0.3369, 0.1802, 0.5873], ["Ga", 0.4835, 0.4754, 0.5883], ["Ga", 0.6628, 0.8281, 0.5852], ["Ga", 0.5049, 0.999, 0.588], ["Ga", 0.6643, 0.3272, 0.5808], ["Ga", 0.8253, 0.6662, 0.5845], ["Ga", 0.8358, 0.1649, 0.5857], ["N", 0.1591, 0.6639, 0.5729], ["N", 0.3334, 0.0037, 0.5761], ["N", 0.166, 0.1712, 0.573], ["N", 0.3291, 0.5022, 0.5757], ["N", 0.4919, 0.8289, 0.5736], ["N", 0.5027, 0.3302, 0.5691], ["N", 0.6502, 0.654, 0.5736], ["N", 0.8319, 0.9973, 0.5715], ["N", 0.6681, 0.1622, 0.5714], ["N", 0.8276, 0.5002, 0.5715], ["N", 0.9948, 0.8318, 0.5707], ["N", 0.9991, 0.3343, 0.5722], ["Ga", 0.166, 0.6658, 0.5319], ["Ga", 0.3347, 0.0019, 0.5328], ["Ga", 0.1668, 0.1676, 0.5318], ["Ga", 0.3334, 0.5012, 0.5328], ["Ga", 0.4984, 0.8326, 0.5324], ["Ga", 0.5003, 0.3337, 0.53], ["Ga", 0.6636, 0.6642, 0.5323], ["Ga", 0.8333, 0.9999, 0.5313], ["Ga", 0.6669, 0.1651, 0.5311], ["Ga", 0.8333, 0.5009, 0.5309], ["Ga", 0.9992, 0.8332, 0.5307], ["Ga", 0.9999, 0.3332, 0.5315], ["N", 0.0, 0.5, 0.5183], ["N", 0.1667, 0.8333, 0.5183], ["N", 0.0, 0.0, 0.5183], ["N", 0.1667, 0.3333, 0.5183], ["N", 0.3333, 0.6667, 0.5183], ["N", 0.3333, 0.1667, 0.5183], ["N", 0.5, 0.5, 0.5183], ["N", 0.6667, 0.8333, 0.5183], ["N", 0.5, 0.0, 0.5183], ["N", 0.6667, 0.3333, 0.5183], ["N", 0.8333, 0.6667, 0.5183], ["N", 0.8333, 0.1667, 0.5183], ["Ga", 0.0, 0.5, 0.4774], ["Ga", 0.1667, 0.8333, 0.4774], ["Ga", 0.0, 0.0, 0.4774], ["Ga", 0.1667, 0.3333, 0.4774], ["Ga", 0.3333, 0.6667, 0.4774], ["Ga", 0.3333, 0.1667, 0.4774], ["Ga", 0.5, 0.5, 0.4774], ["Ga", 0.6667, 0.8333, 0.4774], ["Ga", 0.5, 0.0, 0.4774], ["Ga", 0.6667, 0.3333, 0.4774], ["Ga", 0.8333, 0.6667, 0.4774], ["Ga", 0.8333, 0.1667, 0.4774], ["N", 0.1667, 0.6667, 0.4641], ["N", 0.3333, 1.0, 0.4641], ["N", 0.1667, 0.1667, 0.4641], ["N", 0.3333, 0.5, 0.4641], ["N", 0.5, 0.8333, 0.4641], ["N", 0.5, 0.3333, 0.4641], ["N", 0.6667, 0.6667, 0.4641], ["N", 0.8333, 1.0, 0.4641], ["N", 0.6667, 0.1667, 0.4641], ["N", 0.8333, 0.5, 0.4641], ["N", 0.0, 0.8333, 0.4641], ["N", 1.0, 0.3333, 0.4641], ["Ga", 0.1667, 0.6667, 0.4232], ["Ga", 0.3333, 1.0, 0.4232], ["Ga", 0.1667, 0.1667, 0.4232], ["Ga", 0.3333, 0.5, 0.4232], ["Ga", 0.5, 0.8333, 0.4232], ["Ga", 0.5, 0.3333, 0.4232], ["Ga", 0.6667, 0.6667, 0.4232], ["Ga", 0.8333, 1.0, 0.4232], ["Ga", 0.6667, 0.1667, 0.4232], ["Ga", 0.8333, 0.5, 0.4232], ["Ga", 0.0, 0.8333, 0.4232], ["Ga", 1.0, 0.3333, 0.4232], ["N", 0.0, 0.5, 0.4098], ["N", 0.1667, 0.8333, 0.4098], ["N", 0.0, 0.0, 0.4098], ["N", 0.1667, 0.3333, 0.4098], ["N", 0.3333, 0.6667, 0.4098], ["N", 0.3333, 0.1667, 0.4098], ["N", 0.5, 0.5, 0.4098], ["N", 0.6667, 0.8333, 0.4098], ["N", 0.5, 0.0, 0.4098], ["N", 0.6667, 0.3333, 0.4098], ["N", 0.8333, 0.6667, 0.4098], ["N", 0.8333, 0.1667, 0.4098], ["Ga", 0.0, 0.5, 0.369], ["Ga", 0.1667, 0.8333, 0.369], ["Ga", 0.0, 0.0, 0.369], ["Ga", 0.1667, 0.3333, 0.369], ["Ga", 0.3333, 0.6667, 0.369], ["Ga", 0.3333, 0.1667, 0.369], ["Ga", 0.5, 0.5, 0.369], ["Ga", 0.6667, 0.8333, 0.369], ["Ga", 0.5, 0.0, 0.369], ["Ga", 0.6667, 0.3333, 0.369], ["Ga", 0.8333, 0.6667, 0.369], ["Ga", 0.8333, 0.1667, 0.369], ["N", 0.1667, 0.6667, 0.3556], ["N", 0.3333, 1.0, 0.3556], ["N", 0.1667, 0.1667, 0.3556], ["N", 0.3333, 0.5, 0.3556], ["N", 0.5, 0.8333, 0.3556], ["N", 0.5, 0.3333, 0.3556], ["N", 0.6667, 0.6667, 0.3556], ["N", 0.8333, 1.0, 0.3556], ["N", 0.6667, 0.1667, 0.3556], ["N", 0.8333, 0.5, 0.3556], ["N", 0.0, 0.8333, 0.3556], ["N", 1.0, 0.3333, 0.3556], ["H", 0.3333, 1.0, 0.3343], ["H", 0.1667, 0.1667, 0.3343], ["H", 0.3333, 0.5, 0.3343], ["H", 0.5, 0.8333, 0.3343], ["H", 0.6667, 0.6667, 0.3343], ["H", 0.6667, 0.1667, 0.3343], ["H", 0.8333, 0.5, 0.3343], ["H", 0.0, 0.8333, 0.3343], ["H", 1.0, 0.3333, 0.3343], ["Ga", 0.0116, 0.5066, 0.9977], ["Ga", 0.1745, 0.8321, 0.0008], ["Ga", 0.0038, 0.0021, 0.9958], ["Ga", 0.1658, 0.3329, 0.9975], ["Ga", 0.3356, 0.6672, 0.0005], ["Ga", 0.3307, 0.163, 0.0002], ["Ga", 0.5019, 0.5003, 0.0055], ["Ga", 0.6713, 0.8381, 0.0056], ["Ga", 0.4977, 0.0027, 0.9993], ["Ga", 0.675, 0.3345, 0.9983], ["Ga", 0.8405, 0.6677, 0.9996], ["Ga", 0.8297, 0.1649, 0.0019], ["N", 0.1716, 0.6661, 0.0155], ["N", 0.3381, 0.0035, 0.015], ["N", 0.1672, 0.1686, 0.0133], ["N", 0.3341, 0.4978, 0.0132], ["N", 0.5038, 0.8381, 0.0128], ["N", 0.505, 0.334, 0.0119], ["N", 0.6696, 0.6687, 0.0135], ["N", 0.8397, 0.9999, 0.0141], ["N", 0.6634, 0.1652, 0.0143], ["N", 0.8397, 0.5011, 0.0123], ["N", 0.0051, 0.837, 0.0118], ["N", 0.0012, 0.3349, 0.0126], ["Ga", 0.1661, 0.6662, 0.0548], ["Ga", 0.3339, 0.0003, 0.0547], ["Ga", 0.166, 0.1668, 0.0534], ["Ga", 0.3309, 0.4987, 0.0544], ["Ga", 0.4989, 0.8347, 0.0545], ["Ga", 0.5005, 0.3311, 0.0541], ["Ga", 0.6683, 0.667, 0.0553], ["Ga", 0.8367, 0.0016, 0.0547], ["Ga", 0.6656, 0.1662, 0.0543], ["Ga", 0.8352, 0.4997, 0.0533], ["Ga", 0.0017, 0.8355, 0.0531], ["Ga", 0.0012, 0.3351, 0.0534], ["N", 0.0, 0.5, 0.0676], ["N", 0.1667, 0.8333, 0.0676], ["N", 0.0, 0.0, 0.0676], ["N", 0.1667, 0.3333, 0.0676], ["N", 0.3333, 0.6667, 0.0676], ["N", 0.3333, 0.1667, 0.0676], ["N", 0.5, 0.5, 0.0676], ["N", 0.6667, 0.8333, 0.0676], ["N", 0.5, 0.0, 0.0676], ["N", 0.6667, 0.3333, 0.0676], ["N", 0.8333, 0.6667, 0.0676], ["N", 0.8333, 0.1667, 0.0676], ["Ga", 0.0, 0.5, 0.1085], ["Ga", 0.1667, 0.8333, 0.1085], ["Ga", 0.0, 0.0, 0.1085], ["Ga", 0.1667, 0.3333, 0.1085], ["Ga", 0.3333, 0.6667, 0.1085], ["Ga", 0.3333, 0.1667, 0.1085], ["Ga", 0.5, 0.5, 0.1085], ["Ga", 0.6667, 0.8333, 0.1085], ["Ga", 0.5, 0.0, 0.1085], ["Ga", 0.6667, 0.3333, 0.1085], ["Ga", 0.8333, 0.6667, 0.1085], ["Ga", 0.8333, 0.1667, 0.1085], ["N", 0.1667, 0.6667, 0.1218], ["N", 0.3333, 1.0, 0.1218], ["N", 0.1667, 0.1667, 0.1218], ["N", 0.3333, 0.5, 0.1218], ["N", 0.5, 0.8333, 0.1218], ["N", 0.5, 0.3333, 0.1218], ["N", 0.6667, 0.6667, 0.1218], ["N", 0.8333, 1.0, 0.1218], ["N", 0.6667, 0.1667, 0.1218], ["N", 0.8333, 0.5, 0.1218], ["N", 0.0, 0.8333, 0.1218], ["N", 1.0, 0.3333, 0.1218], ["Ga", 0.1667, 0.6667, 0.1627], ["Ga", 0.3333, 1.0, 0.1627], ["Ga", 0.1667, 0.1667, 0.1627], ["Ga", 0.3333, 0.5, 0.1627], ["Ga", 0.5, 0.8333, 0.1627], ["Ga", 0.5, 0.3333, 0.1627], ["Ga", 0.6667, 0.6667, 0.1627], ["Ga", 0.8333, 1.0, 0.1627], ["Ga", 0.6667, 0.1667, 0.1627], ["Ga", 0.8333, 0.5, 0.1627], ["Ga", 0.0, 0.8333, 0.1627], ["Ga", 1.0, 0.3333, 0.1627], ["N", 0.0, 0.5, 0.1761], ["N", 0.1667, 0.8333, 0.1761], ["N", 0.0, 0.0, 0.1761], ["N", 0.1667, 0.3333, 0.1761], ["N", 0.3333, 0.6667, 0.1761], ["N", 0.3333, 0.1667, 0.1761], ["N", 0.5, 0.5, 0.1761], ["N", 0.6667, 0.8333, 0.1761], ["N", 0.5, 0.0, 0.1761], ["N", 0.6667, 0.3333, 0.1761], ["N", 0.8333, 0.6667, 0.1761], ["N", 0.8333, 0.1667, 0.1761], ["Ga", 0.0, 0.5, 0.2169], ["Ga", 0.1667, 0.8333, 0.2169], ["Ga", 0.0, 0.0, 0.2169], ["Ga", 0.1667, 0.3333, 0.2169], ["Ga", 0.3333, 0.6667, 0.2169], ["Ga", 0.3333, 0.1667, 0.2169], ["Ga", 0.5, 0.5, 0.2169], ["Ga", 0.6667, 0.8333, 0.2169], ["Ga", 0.5, 0.0, 0.2169], ["Ga", 0.6667, 0.3333, 0.2169], ["Ga", 0.8333, 0.6667, 0.2169], ["Ga", 0.8333, 0.1667, 0.2169], ["N", 0.1667, 0.6667, 0.2303], ["N", 0.3333, 1.0, 0.2303], ["N", 0.1667, 0.1667, 0.2303], ["N", 0.3333, 0.5, 0.2303], ["N", 0.5, 0.8333, 0.2303], ["N", 0.5, 0.3333, 0.2303], ["N", 0.6667, 0.6667, 0.2303], ["N", 0.8333, 1.0, 0.2303], ["N", 0.6667, 0.1667, 0.2303], ["N", 0.8333, 0.5, 0.2303], ["N", 0.0, 0.8333, 0.2303], ["N", 1.0, 0.3333, 0.2303], ["H", 0.3333, 1.0, 0.2516], ["H", 0.1667, 0.1667, 0.2516], ["H", 0.3333, 0.5, 0.2516], ["H", 0.5, 0.8333, 0.2516], ["H", 0.6667, 0.6667, 0.2516], ["H", 0.6667, 0.1667, 0.2516], ["H", 0.8333, 0.5, 0.2516], ["H", 0.0, 0.8333, 0.2516], ["H", 1.0, 0.3333, 0.2516], ["Si", 0.1373, 0.79, 0.9065], ["N", 0.0763, 0.8134, 0.8758], ["O", 0.07, 0.5492, 0.9614], ["N", 0.2606, 0.8967, 0.6676], ["Si", 0.069, 0.4578, 0.7514], ["Si", 0.2596, 0.5271, 0.648], ["O", 0.8311, 0.2212, 0.8667], ["N", 0.2893, 0.3991, 0.8213], ["B", 0.2386, 0.351, 0.7562], ["O", 0.383, 0.7165, 0.8639], ["B", 0.8173, 0.5167, 0.8315], ["O", 0.1326, 0.0545, 0.8737], ["Si", 0.8217, 0.6422, 0.9305], ["O", 0.1591, 0.3046, 0.868], ["O", 0.3034, 0.1031, 0.6902], ["O", 0.5529, 0.7717, 0.8141], ["O", 0.4885, 0.2709, 0.726], ["O", 0.7726, 0.1399, 0.7132], ["O", 0.0357, 0.9904, 0.6215], ["N", 0.2452, 0.7211, 0.9142], ["Si", 0.0582, 0.5048, 0.6897], ["Si", 0.6286, 0.652, 0.8912], ["B", 0.0997, 0.0911, 0.7675], ["Si", 0.6794, 0.1691, 0.948], ["Si", 0.2901, 0.463, 0.709], ["O", 0.4137, 0.5451, 0.6467], ["O", 0.7196, 0.9912, 0.6692], ["N", 0.0031, 0.0343, 0.9563], ["O", 0.7014, 0.1653, 0.915], ["N", 0.6574, 0.2503, 0.7706], ["N", 0.6808, 0.5668, 0.9123], ["O", 0.825, 0.5959, 0.8543], ["N", 0.2655, 0.5023, 0.9083], ["N", 0.7583, 0.7103, 0.7178], ["N", 0.9274, 0.4461, 0.6236], ["Si", 0.1115, 0.8697, 0.7505], ["O", 0.4122, 0.8043, 0.7779], ["O", 0.8048, 0.6562, 0.9631], ["Si", 0.6294, 0.2472, 0.8081], ["O", 0.6557, 0.8905, 0.8601], ["Si", 0.5943, 0.71, 0.7257], ["O", 0.1874, 0.8073, 0.8046], ["N", 0.272, 0.6672, 0.6297], ["N", 0.981, 0.1394, 0.8304], ["N", 0.666, 0.5015, 0.753], ["O", 0.1284, 0.3804, 0.6319], ["B", 0.1737, 0.9579, 0.868], ["N", 0.5606, 0.0212, 0.627], ["N", 0.0443, 0.8298, 0.7176], ["Si", 0.6368, 0.3311, 0.7436], ["O", 0.1694, 0.0367, 0.7532], ["Si", 0.026, 0.0206, 0.818], ["N", 0.3865, 0.2809, 0.8582], ["O", 0.7689, 0.5, 0.6524], ["N", 0.7987, 0.1299, 0.9636], ["O", 0.8907, 0.9792, 0.7056], ["N", 0.1367, 0.5775, 0.778], ["Si", 0.2383, 0.2226, 0.8793], ["O", 0.9861, 0.7018, 0.9242], ["O", 0.9876, 0.773, 0.7722], ["Si", 0.1967, 0.7477, 0.6463], ["N", 0.0838, 0.6526, 0.6732], ["Si", 0.3464, 0.1368, 0.8349], ["N", 0.9782, 0.2516, 0.9185], ["N", 0.9655, 0.844, 0.8276], ["O", 0.5051, 0.0442, 0.9574], ["Si", 0.7074, 0.0055, 0.6363], ["N", 0.5756, 0.6953, 0.7611], ["Si", 0.3589, 0.663, 0.8973], ["B", 0.7601, 0.9055, 0.8777], ["B", 0.3245, 0.042, 0.6683], ["O", 0.7021, 0.3905, 0.8277], ["O", 0.276, 0.3077, 0.7066], ["B", 0.4232, 0.2916, 0.644], ["O", 0.1302, 0.2246, 0.763], ["N", 0.852, 0.1617, 0.6258], ["O", 0.9918, 0.0084, 0.7845], ["Si", 0.5272, 0.7436, 0.8475], ["Si", 0.7738, 0.2648, 0.6952], ["N", 0.2053, 0.4399, 0.7389], ["Si", 0.4479, 0.4426, 0.841], ["Si", 0.1009, 0.8049, 0.6867], ["N", 0.925, 0.3489, 0.6752], ["N", 0.3723, 0.4, 0.7683], ["O", 0.2318, 0.8286, 0.7507], ["O", 0.0291, 0.513, 0.7222], ["Si", 0.9111, 0.8446, 0.7025], ["O", 0.1117, 0.7979, 0.6235], ["N", 0.2111, 0.5038, 0.6823], ["O", 0.5287, 0.7129, 0.9059], ["Si", 0.5118, 0.5355, 0.6716], ["Si", 0.833, 0.168, 0.8975], ["Si", 0.2197, 0.6789, 0.9496], ["O", 0.6419, 0.1983, 0.673], ["N", 0.8355, 0.7018, 0.6228], ["Si", 0.1261, 0.3141, 0.835], ["B", 0.7586, 0.6159, 0.6459], ["Si", 0.9543, 0.3223, 0.6401], ["O", 0.8147, 0.0129, 0.8963], ["N", 0.7945, 0.7953, 0.879], ["Si", 0.7623, 0.1687, 0.7771], ["N", 0.2398, 0.8336, 0.9651], ["O", 0.1972, 0.1021, 0.8188], ["B", 0.7394, 0.6091, 0.736], ["B", 0.7993, 0.4285, 0.6336], ["N", 0.1431, 0.2951, 0.9583], ["O", 0.4126, 0.1399, 0.6461], ["N", 0.0214, 0.3839, 0.8283], ["N", 0.3941, 0.3175, 0.6174], ["Si", 0.9111, 0.7639, 0.8608], ["N", 0.9331, 0.3359, 0.7714], ["Si", 0.3925, 0.2648, 0.7006], ["N", 0.6967, 0.9971, 0.7704], ["N", 0.4629, 0.1563, 0.8126], ["O", 0.6699, 0.6402, 0.6617], ["Si", 0.5746, 0.8404, 0.782], ["N", 0.4699, 0.3616, 0.6701], ["N", 0.931, 0.5711, 0.8114], ["O", 0.667, 0.3083, 0.623], ["N", 0.4726, 0.5739, 0.7042], ["O", 0.2478, 0.9571, 0.9179], ["N", 0.2266, 0.2355, 0.9147], ["N", 0.2988, 0.1207, 0.9619], ["O", 0.6871, 0.8665, 0.622], ["Si", 0.5766, 0.1625, 0.6425], ["Si", 0.5448, 0.534, 0.7737], ["N", 0.5346, 0.5939, 0.8595], ["Si", 0.9545, 0.1614, 0.9491], ["N", 0.5211, 0.4806, 0.8072], ["Si", 0.7512, 0.9931, 0.702], ["Si", 0.3218, 0.9896, 0.9486], ["Si", 0.0173, 0.7498, 0.8054], ["Si", 0.2505, 0.7547, 0.7792], ["Si", 0.1799, 0.1553, 0.9462], ["Si", 0.8747, 0.2153, 0.8344], ["Si", 0.9816, 0.84, 0.635], ["B", 0.3723, 0.4085, 0.7982], ["O", 0.6167, 0.8557, 0.7139], ["O", 0.298, 0.0002, 0.8557], ["O", 0.7457, 0.3593, 0.717], ["N", 0.9754, 0.8335, 0.6701], ["O", 0.6934, 0.3105, 0.9612], ["N", 0.7444, 0.184, 0.8127], ["Si", 0.1624, 0.3519, 0.9208], ["O", 0.3457, 0.6609, 0.9631], ["Si", 0.9997, 0.4656, 0.7999]]}, "definitions": "The barrier for holes is the channel's valence edge less the insulator's, and that for electrons is the insulator's conduction edge less the channel's. By our own rule, the glass's valence edge passes over one filled level for every 20 anions, which in oxides usually puts it 0.2 to 0.7 eV under the highest, and with nitrogen can put it further. Its conduction edge passes over up to as many empty levels that are spread over fewer than ten atoms.", "run_times": ["r²SCAN and HSE06 on the channel's crystal (4 atoms): 11 s on 16 vCPUs (Intel Xeon).", "melt, quench and vibrations of the glass with PET-MAD, 6 runs (126 atoms): 1,776 to 2,958 s each on 4 vCPUs (AMD EPYC).", "r²SCAN relaxation of the glass in the DFT code, with no result, 2 runs: 561 to 860 s each on 16 vCPUs (Intel Xeon).", "r²SCAN relaxation of the glass in the DFT code, 4 runs (126 atoms): 161 to 242 s each on 16 vCPUs (Intel Xeon).", "levels of the glass in the DFT code, once with HSE06 and twice with dielectric-dependent PBE0, 4 runs (126 atoms): 250 to 568 s each on 16 vCPUs (Intel Xeon).", "melt and quench of the insulator on the channel with PET-MAD, 10 runs (314 atoms): 845 to 1,310 s each on 16 vCPUs (AMD EPYC, Intel Xeon).", "r²SCAN relaxation of the stack in the DFT code, 10 runs (404 atoms): 379 to 2,230 s each on 16 vCPUs (Intel Xeon)."]}